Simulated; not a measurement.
{"material": "amorphous Si₂₁S₅₈Se₂₁", "nominal_atomic_percent": {"S": 58.0, "Se": 21.0, "Si": 21.0}, "how_its_cells_were_made": "A learned potential (a NEP) cooled 6 melts of about 100 atoms (starting temperature 1200 K) at 0.7 K/ps, under 0.3 GPa, and another, PET-MAD, annealed them. VASP, in r²SCAN+rVV10 without spin, then relaxed each glass's atoms and volume at 0 K. The melts were cooled under a load, which was chosen to bring six trial glasses near their measured densities. So fast a quench leaves more disorder than a real glass has, and the composition may really crystallise or unmix.", "cell": "Number 2 of 6. One cell's values scatter about the glass's.", "atoms_in_the_cell": {"S": 58, "Se": 21, "Si": 21}, "structure": {"method": "A learned potential's quench, last relaxed in r²SCAN+rVV10 by our DFT code.", "cubic_cell_side_angstrom": 14.222, "positions_angstrom": {"S": [[3.63, 12.42, 4.07], [10.77, 6.34, 11.34], [7.52, 12.79, 12.73], [7.96, 9.27, 6.68], [7.29, 7.8, 10.79], [1.92, 1.23, 5.39], [8.75, 1.48, 11.87], [8.72, 11.06, 1.32], [10.03, 11.77, 10.41], [11.53, 12.88, 11.15], [6.96, 9.67, 10.06], [3.89, 7.51, 11.43], [3.73, 4.47, 10.1], [10.72, 5.36, 7.96], [9.7, 9.31, 12.8], [10.58, 8.83, 9.02], [4.97, 9.66, 9.35], [1.34, 12.25, 6.94], [13.17, 11.95, 10.12], [7.89, 6.48, 9.3], [10.24, 1.82, 8.9], [3.57, 14.19, 0.98], [0.5, 13.2, 10.65], [12.67, 3.36, 5.86], [12.74, 5.96, 8.0], [6.63, 4.16, 13.04], [12.21, 10.78, 0.7], [0.28, 8.71, 6.32], [10.6, 8.24, 1.92], [0.99, 3.89, 8.53], [3.01, 0.84, 8.44], [11.94, 6.71, 4.7], [9.29, 12.59, 8.65], [3.7, 12.72, 11.96], [14.14, 8.36, 2.63], [11.79, 0.95, 13.68], [0.94, 5.4, 5.35], [7.59, 13.66, 9.14], [7.06, 0.53, 12.7], [6.57, 7.52, 4.04], [4.85, 9.99, 7.37], [2.94, 6.91, 7.8], [13.32, 14.05, 14.17], [1.67, 10.13, 10.6], [12.11, 10.19, 4.35], [3.26, 4.94, 13.9], [1.9, 8.24, 13.86], [5.46, 0.92, 5.79], [1.31, 11.65, 13.89], [5.46, 7.25, 0.27], [0.51, 5.33, 11.79], [0.46, 2.79, 13.52], [9.53, 3.89, 4.12], [8.87, 2.11, 1.11], [4.55, 11.09, 0.94], [12.09, 3.15, 2.28], [6.79, 2.72, 9.2], [13.62, 0.44, 7.74]], "Se": [[13.45, 12.91, 6.32], [6.7, 13.68, 2.65], [6.0, 4.05, 2.11], [10.13, 9.05, 6.84], [7.14, 7.27, 6.21], [11.13, 0.58, 4.77], [4.63, 12.25, 7.5], [4.17, 3.91, 6.51], [12.62, 3.07, 13.06], [13.69, 13.96, 2.22], [7.15, 12.33, 4.56], [7.81, 3.72, 7.47], [9.23, 1.95, 6.92], [9.2, 12.78, 0.03], [11.55, 8.28, 12.03], [4.62, 6.61, 3.91], [9.38, 5.4, 0.76], [11.46, 13.54, 2.82], [3.03, 8.31, 4.41], [0.32, 7.21, 10.62], [1.57, 2.03, 11.71]], "Si": [[10.28, 9.82, 0.54], [1.82, 7.23, 6.01], [3.63, 1.69, 6.56], [8.36, 1.35, 9.77], [3.61, 7.01, 13.47], [1.73, 11.88, 11.82], [5.17, 13.04, 5.43], [2.89, 4.77, 8.16], [11.37, 2.84, 4.27], [13.09, 5.46, 5.95], [10.02, 6.81, 9.36], [1.69, 4.01, 10.56], [7.73, 3.83, 0.61], [5.3, 5.1, 0.24], [10.04, 3.67, 2.04], [1.97, 8.35, 11.72], [12.32, 9.44, 2.34], [3.31, 12.42, 14.04], [13.27, 8.4, 4.6], [4.64, 12.8, 2.23], [1.43, 0.15, 7.17]]}}, "density": {"method": "The volume that VASP's r²SCAN+rVV10 gave after the learned potential's quench.", "known_error": "It was about 4% under the measured density in 32 chalcogenide glasses and films.", "g_per_cm3": 2.37}, "thermal_conductivity": {"method": "Calculated by the harmonic theory of Allen and Feldman, in r²SCAN+rVV10 without spin, by our plane-wave PAW DFT code. That relaxed the cell's atoms again at its volume, to 0.003 eV/Å, and found its force constants by perturbation theory, at 300 eV and Γ. They were interpolated to 4×4×4 wavevectors, with the long-ranged forces of the Born charges. A mode's diffusivity sums its couplings to the others by the heat flux, and we gave that sum's delta function a Gaussian's standard deviation of 0.66 meV, which is four spacings of the lower half of the modes. The modes have Bose–Einstein statistics, and the structure is frozen at every temperature. Anharmonicity, the long free paths of sound waves, any electrons' heat and a film's interfaces are left out.", "known_error": "It usually reads low, and it failed its check on changes. For about 35 chalcogenide glasses and films at room temperature, it gave a median of about 0.75 of the measured value, and 0.6 to 1.15 for eight in ten. Most bulk selenides read about 0.7, as did Ge₂Sb₂Te₅, the best-measured film, while one laboratory's films and two Te-rich glasses mostly read high. It followed the changes among bulk Ge–Ga–Se glasses, but among like tellurides it did worse than assuming none. Other temperatures are unchecked, and many such glasses soften or crystallise below 600 K.", "at_300_k_w_per_m_k": 0.166, "along_x_y_and_z_at_300_k_w_per_m_k": [0.153, 0.148, 0.197], "by_temperature_w_per_m_k": {"100 K": 0.136, "150 K": 0.149, "200 K": 0.157, "250 K": 0.163, "300 K": 0.166, "400 K": 0.17, "500 K": 0.172, "600 K": 0.173}}, "dielectric_response": {"method": "Perturbation theory in r²SCAN+rVV10 by our DFT code, on one shifted k-point, with the ions' part from the harmonic modes at Γ. One soft mode can dominate that part in a cell.", "known_error": "These weren't checked against measurements, and defect levels in a quenched cell's gap can inflate them. In 99 chalcogenide cells the electronic constant was a median 6% above that of a method in VASP, and the static one 9%.", "electronic_dielectric_constant": 4.21, "static_dielectric_constant": 5.15, "mean_born_charges_e": {"S": -0.77, "Se": -0.23, "Si": 2.36}}, "run_times": ["r²SCAN+rVV10 relaxation, perturbation theory with a field and Allen–Feldman sums in our DFT code (100 atoms): 573 s on 16 vCPUs (AMD EPYC)."]}